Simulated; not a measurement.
{"formula": "HfZr9In2", "space_group": "P4/mmm", "property": "plasma frequency and Fermi velocity", "method": {"name": "r²SCAN", "program": "The DFT code and BoltzTraP2 26.3.1", "known_error": "In our tests on 28 metals, its plasma frequencies missed the measured ones by 13% in the median and were mostly too high, most of all in the magnets Fe and FeSn, at 1.7 and 2.6 times the measured."}, "notes": ["BoltzTraP2 interpolated the bands from 1265 irreducible k-points. The sums over the Fermi surface are at 300 K, without spin–orbit coupling. The plasma frequency is Drude's, unscreened. All electrons are taken to have one mean free path λ, which isn't calculated. Correlations that make electrons heavier are left out."], "structure": {"cell": {"a": 4.49, "c": 13.499}, "sites": [["Hf", "1a", 0, 0, 0], ["Zr", "1c", 0.5, 0.5, 0], ["Zr", "2e", 0, 0.5, 0.5], ["Zr", "2h", 0.5, 0.5, 0.3379], ["Zr", "4i", 0, 0.5, 0.1669], ["In", "2g", 0, 0, 0.3343]], "relaxed_in": "r²SCAN", "starting_structure": "a calculated one from the Alexandria database"}, "values": {"plasma_frequency_eV": 2.78, "rms_fermi_velocity_1e5_m_per_s": 2.8, "resistivity_times_mean_free_path_1e-16_ohm_m2": 18.6, "lowest_plasma_frequency_eV": 2.32, "highest_plasma_frequency_eV": 2.99, "resistivity_times_mean_free_path_along_best_axis_1e-16_ohm_m2": 15.8, "resistivity_times_mean_free_path_along_worst_axis_1e-16_ohm_m2": 28.7}, "ground_state": {"method": "r²SCAN", "program": "dft", "energy_above_hull_meV_per_atom": 30, "magnetic_order": "none"}, "notes_on_the_results": {"notes": ["The plasma frequency is 2.99 eV in the ab plane and 2.32 along c, with a root mean square of 2.78. On their own k-mesh, these sums have 0.86 states per eV and atom at the Fermi level.", "The resistivity times λ is 15.8 × 10⁻¹⁶ Ω m² in the ab plane and 28.7 along c, with a harmonic mean of 18.6."]}, "run_times": {"this_property": ["r²SCAN single point with band energies (12 atoms, 144 k-points, bands at 44 k-points): 21 s on 4 vCPUs (AMD EPYC).", "r²SCAN single point with band energies, 8 runs (12 atoms, 144 k-points): from 8 s (bands at 90 k-points) to 75 s (bands at 1,265 k-points) on 16 vCPUs (AMD EPYC), summing to 4.2 min.", "BoltzTraP2, band interpolation and Boltzmann transport, 5 runs (12 atoms): from 3 s (12 bands, 44 irreducible k-points) to 14 s (13 bands, 1,265 irreducible k-points) on 4 vCPUs (AMD EPYC), summing to 30 s.", "Together these used 70 vCPU-minutes."]}}